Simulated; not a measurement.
{"formula": "MgWO4", "space_group": "P2/c", "property": "the electronic and static permittivities, Born charges and optical vibrations at Γ", "method": {"name": "the dielectric response, starting from the crystal as relaxed in B3LYP", "program": "our DFT code", "run_in": "B3LYP", "as_run": ["Our DFT code calculated the response to a field and the vibrations at Γ by perturbation theory in B3LYP, for the relaxed crystal. The force constants come from a coarser k-mesh than usual, and are corrected by the change that r²SCAN shows between the two."], "by_quantity": ["birefringence: B3LYP, of the electrons alone, at long wavelengths; in size", "refractive index: B3LYP, of the electrons alone, at long wavelengths"], "in_general": "Perturbation theory gives the electronic permittivity and, except in most magnets, the Born charges. Where it can't take the ground state's functional, another stands in. Harmonic vibrations give the ions' part. Against measurements, r²SCAN's electronic permittivity was typically 5% off (HSE06's 2%), at worst 31% high or 66% low, and the top frequency 3%. Across 120 crystals, r²SCAN's static permittivity was typically 4% off below 20, and 21% above. Our DFT code gives the electrons' response and force constants. A repeat uses VASP. Our own scripts take slopes where runs give only forces or Berry phases, impose symmetry and sum rules, find the modes, and apply Gonze and Lee's formulas."}, "notes": ["Our DFT code calculated the response to a field and the vibrations at Γ by perturbation theory in B3LYP, for the relaxed crystal. The force constants come from a coarser k-mesh than usual, and are corrected by the change that r²SCAN shows between the two."], "structure": {"cell": {"a": 4.714, "b": 5.739, "c": 4.959, "beta": 90.63}, "sites": [["Mg", "2e", 0, 0.1725, 0.25], ["W", "2f", 0.5, 0.682, 0.25], ["O", "4g", 0.2436, 0.1255, 0.6004], ["O", "4g", 0.2857, 0.3915, 0.0626]], "relaxed_in": "B3LYP", "starting_structure": "a measured one from the Crystallography Open Database"}, "values": {"electronic_permittivity": 3.9, "static_permittivity": 14.1, "refractive_index": 1.975, "birefringence": 0.192, "lowest_optical_vibration_at_Γ_in_cm⁻¹": 93, "highest_vibration_at_Γ_without_the_longitudinal_shift_in_cm⁻¹": 919, "highest_vibration_at_Γ_with_the_longitudinal_shift_in_cm⁻¹": 921}, "notes_on_the_results": {"notes": ["Electronic permittivity ε∞, with the ions held: 3.77 along b, and from 3.59 to 4.35 in the plane of a and c, with a mean of 3.90. Well below the gap and above the vibrations, the mean gives a refractive index of 1.975, and the birefringence is 0.192.", "Born charges in e, as means over directions: Mg +2.65 (principal values +2.36, +2.49 and +3.11), W +5.76 (principal values +4.54, +5.50 and +7.26), O1 −2.01 (principal values −3.73, −1.28 and −1.03), O2 −2.20 (principal values −3.68, −1.91 and −1.00).", "Static permittivity, with the ions free and the cell held: 11.6 along b, and from 11.8 to 18.8 in the plane of a and c, with a mean of 14.1. Of the 10.2 that the ions add to the mean, 2.17 comes from the vibration at 249 cm⁻¹ (kinetic energy 79% O and 16% W), 1.27 from that at 278 cm⁻¹ (64% Mg and 35% O) and 1.03 from that at 249 cm⁻¹ (88% Mg). The lowest vibration that adds 0.1 or more is at 192 cm⁻¹ (70% O and 22% Mg), and adds 0.86. The polar vibrations' mean frequency, weighted by what each adds and taken over inverse squares, is 286 cm⁻¹.", "Optical vibrations at Γ, without the longitudinal shift, run from 93 to 919 cm⁻¹, and number 33. The lowest one's kinetic energy is 89% W, and the highest one's 96% O. With the field that a long polar wave brings, the highest frequency in any direction is 921 cm⁻¹."]}, "run_times": {"this_calculation": ["Our DFT code, B3LYP DFPT Γ-point phonons with their ground state (12 atoms, 36 k-points): 7.3 min on 16 vCPUs (Intel Xeon).", "Our DFT code, r²SCAN DFPT Γ-point phonons with their ground state, 2 runs (12 atoms): 63 s (36 k-points) and 97 s (72 k-points) on 16 vCPUs (Intel Xeon).", "Our DFT code, B3LYP single point (12 atoms, 3×3×3 k-mesh): 18 s on 16 vCPUs (Intel Xeon).", "Our DFT code, B3LYP DFPT permittivity and Born charges with their ground state, 2 runs (12 atoms): 4.4 min (3×3×3 k-mesh) and 4.7 min (72 k-points) on 16 vCPUs (Intel Xeon).", "Together these used 5.2 vCPU-hours."]}}